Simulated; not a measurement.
{"material": "P6₃/mmc Zr(0001) on Pm-3m ZrRh₃(111)", "family": "joints between two conductors", "design": {"substrate": "ZrRh3", "film": "Zr", "fit": 1}, "method": "One abrupt interface between two stoichiometric slabs in vacuum, at 0 K, with the film strained to the substrate. Indices are on the axes of each space group's standard setting. Each crystal was relaxed beforehand in r²SCAN+rVV10 in VASP. The learned potential PET-MAD ranked its faces and endings, and with D3 chose the arrangement, and but for magnetic metals and some other magnets set the film's thinning and inner displacements and each slab's far face, which DFT holds as they are. r²SCAN+rVV10 in our DFT code (PAW, 480 eV, dipole correction) relaxed up to 6 Å on each side of the interface, and the same atoms of each slab alone, for up to three pairs of endings. The values are those of the pair with the highest work of separation less the cost of its two cuts, which is the potential's less what the bare slabs gain in DFT.", "check_against_measurements": {"summary": "The works were compared with published values for 30 pairs. The 6 pairs of solid elements, whose values rest on estimated surface energies, were 0.27 J/m² off (root mean square), but the 24 of a metal on a carbide, nitride or boride, mostly measured as liquid drops and then raised by 28% (the median by which the solid metals' calculated surface energies exceed their liquids' measured surface tensions), were 1.3 J/m² too high on average, and their differences hardly beat predicting none (1.15 against 1.26 J/m²). The work functions of 41 faces, nearly all of elements, were 0.31 eV off, and 0.11 eV too low on average. Works between other compounds, and the distance, are unchecked. About a fifth of the library was added after this comparison: most of its magnets, ordered alloys and semimetals, every crystal of over 24 atoms, and those with Pr, Nd or a noble gas.", "properties": {"work of separation": {"bar": "missed, with an error in a change of 1.18 J/m², against a bar of 0.45 and 1.44 for predicting no change", "least_change_taken_as_resolved": "1.45 J/m²"}, "contact potential": {"bar": "missed, with an error in a change of 0.41 eV, against a bar of 0.30 and 0.82 for predicting no change", "least_change_taken_as_resolved": "0.45 eV"}}}, "warnings": ["Nothing tests how far the two crystals would react in time, or whether this interface could be grown. Other faces, endings or oxygen contents can give very different values."], "substrate": {"formula": "ZrRh3", "space_group": "Pm-3m", "lattice_lengths_A": [3.922, 3.922, 3.922], "face": "(111)", "cells_in_the_ending": 1, "outer_planes_before_relaxing": "ZrRh₃, ZrRh₃ at 2.3 Å", "on_the_relaxed_bare_face": "each element's outermost atom lies at a depth of 0.0 Å for Rh and 0.1 Å for Zr", "bare_work_function_eV": 4.52}, "film": {"formula": "Zr", "space_group": "P6_3/mmc", "lattice_lengths_A": [3.236, 3.236, 5.14], "face": "(0001)", "cells_in_the_ending": 1, "outer_planes_before_relaxing": "Zr, Zr at 2.6 Å", "note": "The lattice lengths are the unstrained crystal's, and the bare levels the strained film's.", "bare_work_function_eV": 4.4}, "fit": "3 cells of Zr(0001) on 1 of ZrRh₃(111), with [01-10] along [10-1], in 26.6 Å² and 39 atoms; the film is strained by −1.1% and −1.1% in the plane and +0.7% along its normal", "values": {"work_of_separation_J_per_m2": 5.1, "shortest_distance_across_A": 2.63, "contact_potential_eV": -0.12}, "standard_errors": {}, "definitions": {"work_of_separation_J_per_m2": "The energy to part the interface into two relaxed slabs, with the film still strained.", "shortest_distance_across_A": "The shortest distance between an atom of the substrate and one of the film.", "contact_potential_eV": "The film's work function less the substrate's, on the bare faces that join."}, "search": ["the learned potential PET-MAD, with D3's dispersion, relaxed 32 placings, and has a work of separation of 5.04 J/m² for this one", "ZrRh₃ ends, before relaxing and in one cell of its face, in ZrRh₃, ZrRh₃ at 2.3 Å", "Zr ends, before relaxing and in one cell of its face, in Zr, Zr at 2.6 Å"], "other_endings": [], "bonding": "shortest distance across 2.63 Å (Zr–Rh, the film's atom first); contacts within 1.17 times their covalent radii and 0.7 Å of both atoms' shortest: Zr–Rh 22.5 per nm² at 2.63–2.73 Å, Zr–Zr 3.8 per nm² at 2.89 Å", "structure": {"cell_A": [[5.546, 0.0, 0.0], [-2.773, 4.803, 0.0], [0.0, 0.0, 38.4]], "symbols": "Zr Rh Rh Rh Zr Rh Rh Rh Zr Rh Rh Rh Zr Rh Rh Rh Zr Rh Rh Rh Zr Rh Rh Rh Zr Zr Zr Zr Zr Zr Zr Zr Zr Zr Zr Zr Zr Zr Zr", "substrate_atoms": 24, "positions_from_the_learned_potential_A": [[2.78, 1.6, 7.31], [-1.38, 4.0, 7.29], [0.0, 1.61, 7.29], [1.38, 4.0, 7.29], [-0.0, 3.21, 9.49], [4.15, 0.8, 9.49], [2.77, 3.2, 9.49], [1.39, 0.81, 9.49], [2.77, 4.8, 11.75], [1.39, 2.4, 11.75], [0.0, 4.8, 11.75], [-1.39, 2.4, 11.75], [2.78, 1.61, 13.97], [-1.38, 4.0, 14.01], [0.0, 1.6, 14.01], [1.38, 4.0, 14.01], [-0.01, 3.19, 16.29], [4.15, 0.8, 16.24], [2.77, 3.19, 16.24], [1.41, 0.81, 16.26], [0.03, 0.04, 18.31], [1.4, 2.4, 18.63], [-0.0, 4.75, 18.6], [4.04, 2.33, 18.58], [2.48, 1.25, 31.11], [0.63, 4.45, 28.67], [2.48, 1.26, 26.06], [0.56, 4.45, 23.48], [2.52, 1.3, 20.79], [-0.29, 2.85, 31.11], [0.63, 1.25, 28.67], [-0.29, 2.86, 26.06], [0.66, 1.3, 23.45], [-0.25, 2.92, 20.73], [2.48, 4.46, 31.11], [3.41, 2.85, 28.67], [2.48, 4.46, 26.06], [3.44, 2.79, 23.48], [2.45, 4.43, 21.16]], "relaxed_positions_A": [[2.78, 1.6, 7.31], [-1.38, 4.0, 7.29], [0.0, 1.61, 7.29], [1.38, 4.0, 7.29], [-0.0, 3.21, 9.49], [4.15, 0.8, 9.49], [2.77, 3.2, 9.49], [1.39, 0.81, 9.49], [2.77, 4.8, 11.75], [1.39, 2.4, 11.75], [0.0, 4.8, 11.75], [-1.39, 2.4, 11.75], [2.76, 1.59, 13.97], [-1.39, 3.98, 14.01], [-0.01, 1.59, 14.01], [1.37, 3.98, 14.01], [-0.02, 3.17, 16.31], [4.12, 0.78, 16.25], [2.76, 3.14, 16.25], [1.4, 0.79, 16.25], [-0.02, -0.05, 18.24], [1.38, 2.34, 18.68], [-0.04, 4.78, 18.69], [4.08, 2.32, 18.69], [2.65, 1.45, 31.19], [0.8, 4.65, 28.74], [2.65, 1.46, 26.13], [0.75, 4.66, 23.49], [2.69, 1.49, 20.89], [-0.12, 3.05, 31.19], [0.8, 1.45, 28.74], [-0.12, 3.06, 26.13], [0.83, 1.52, 23.48], [-0.09, 3.1, 20.79], [2.65, 4.66, 31.19], [3.58, 3.05, 28.74], [2.65, 4.66, 26.13], [3.62, 3.02, 23.49], [2.67, 4.68, 21.12]], "largest_force_eV_per_A": 0.052}, "run_times": ["structure search with the learned potential PET-MAD and D3 (39 atoms): 80 s on 16 vCPUs (Intel Xeon).", "r²SCAN+rVV10 relaxation of a slab in our DFT code, 3 runs (15 to 39 atoms): 39 to 174 s each on 16 vCPUs (Intel Xeon).", "r²SCAN+rVV10 single point of a slab in our DFT code, 3 runs (15 to 39 atoms): 35 to 135 s each on 16 vCPUs (Intel Xeon)."]}